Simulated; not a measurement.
{"formula": "CsAgPuS3", "space_group": "Cmcm", "property": "relaxed structure and formation energy", "method": {"name": "r²SCAN+rVV10", "program": "dft", "known_error": "On compounds of Pa to Cm in our tests, with or without rVV10, it missed over 50 measured formation enthalpies by 0.07 to 0.08 eV per atom and 147 volumes by 2.2% on average."}, "notes": ["A learned potential took the relaxation's first steps, and DFT finished it. No distortion of lower symmetry was looked for, except any that an order of spins or orbitals brings, so the crystal may be unstable against one.", "The values with spin–orbit coupling rest on a further run, with no atom moved and the spins started along c. All the others leave it out. With Pa to Cm we haven't tested the coupling's effect on the formation energy against measurement, and it can differ much between functionals and between programs.", "The hull is built from a list of measured and predicted phases of these elements, in the same method. Most of those were relaxed by a learned potential and then loosely by DFT, which in a few left the potential's cell as it was.", "In our tests the cohesive energies of 22 transition metals missed by 0.4 eV per atom on average, and a compound carries its elements' errors in proportion.", "In our tests the cohesive energies of Th to Cm missed by up to 1 eV per atom.", "The density takes Pu's mass number as 244.", "A label such as S1 counts that element's sites, in the structure's order.", "The formation energy is relative to bcc Cs, fcc Ag, distorted δ-Pu (not its usual form, antiferromagnetic in r²SCAN+rVV10, unlike the real metal) and orthorhombic S₈.", "Our list of phases has no other structure of this formula, so none was compared.", "A partly filled 5f shell has several states in r²SCAN, and a calculation can end in one that is up to 0.1 eV per atom above the lowest, with another gap and another ranking of the magnetic orders.", "The moments on plutonium are the spins alone, without the orbital moment, which opposes the spin and is usually as large or larger. The real moments on plutonium, and their order, may be quite different, or they may vanish. With five 5f electrons plutonium's real moment is about 1 μB at most, and with six it is zero, so a larger spin here doesn't mean a larger real moment.", "Plutonium has no stable isotope, so this crystal is radioactive.", "r²SCAN+rVV10 can choose the wrong magnetic order, or give one to a crystal that really has none."], "caution": "Some of these results are doubtful; see the notes after them.", "structure": {"cell": {"a": 4.115, "b": 15.036, "c": 10.478}, "sites": [["Cs", "4c", 0, 0.2589, 0.25], ["Ag", "4c", 0, 0.5454, 0.25], ["Pu", "4a", 0, 0, 0], ["S", "4c", 0, 0.9459, 0.25], ["S", "8f", 0, 0.384, 0.5373]], "relaxed_in": "r²SCAN+rVV10", "before_relaxation": {"source": "a calculated one from the Alexandria database", "space_group": "Cmcm", "cell": {"a": 4.14, "b": 15.497, "c": 10.47}, "sites": [["Cs", "4c", 0, 0.2611, 0.25], ["Ag", "4c", 0, 0.5446, 0.25], ["Pu", "4a", 0, 0, 0], ["S", "4c", 0, 0.947, 0.25], ["S", "8f", 0, 0.3876, 0.5357]]}}, "values": {"formation_energy_eV_per_atom": -1.441, "energy_above_hull_meV_per_atom": 0, "cohesive_energy_eV_per_atom": 4.26, "band_gap_eV": 0.31, "gap_is_direct": false, "least_direct_gap_eV": 0.57, "density_g_per_cm3": 5.95, "volume_Å3_per_atom": 27.01, "magnetic_order": "ferromagnetic", "kind_of_order_is_decided_in_this_method": false, "net_moment_μB_per_formula_unit": 4.0, "formation_energy_with_spin_orbit_eV_per_atom": -1.449, "band_gap_with_spin_orbit_eV": 0.27, "dimensions_of_bonding": 3, "is_polar": false, "nearest_neighbours_Å": {"Ag–S": 2.47, "Pu–S": 2.73, "Cs–S": 3.48}, "neighbours": {"Cs": "8 S (2 at 3.48, 2 at 3.55 and 4 at 3.72 Å)", "Ag": "4 S (2 at 2.47 and 2 at 2.54 Å) and 4 Pu at 3.40 Å [AgS₄ tetrahedron, angles 105 to 129°]", "Pu": "6 S (4 at 2.73 and 2 at 2.74 Å) and 4 Ag at 3.40 Å [PuS₆ octahedron, angles 82 to 98°]", "S1": "2 Ag at 2.54 Å, 2 Pu at 2.74 Å and 2 Cs at 3.48 Å", "S2": "1 Ag at 2.47 Å, 2 Pu at 2.73 Å and 3 Cs (1 at 3.55 and 2 at 3.72 Å)"}, "shortest_distances_of_other_pairs_Å": {"Cs–Ag": 3.81}, "lowest_mixture_of_other_formulas": [{"formula": "CsAg3S2", "space_group": "C2/m", "share_of_atoms": 0.333, "formation_energy_eV_per_atom": -0.513, "structure_is_from": "the Materials Project"}, {"formula": "Cs2Pu3S6", "space_group": "C2/m", "share_of_atoms": 0.306, "formation_energy_eV_per_atom": -1.929, "structure_is_from": "Alexandria"}, {"formula": "CsPu2S6", "space_group": "Immm", "share_of_atoms": 0.25, "formation_energy_eV_per_atom": -1.545, "structure_is_by_analogy": true}, {"formula": "CsPuS2", "space_group": "R-3m", "share_of_atoms": 0.111, "formation_energy_eV_per_atom": -1.953, "structure_is_by_analogy": true}], "energy_above_that_mixture_meV_per_atom": -78}, "notes_on_the_results": {"notes": ["Another state ties with parallel spins, which are shown by convention.", "Through its 4 S, Ag shares edges with 4 Pu, and corners with 2 Ag (Ag–S–Ag 108°). Through its 6 S, Pu shares edges with 4 Ag and 2 Pu, and corners with 2 Pu (Pu–S–Pu 146°). That count leaves out Cs.", "The relaxed crystal is itself among the listed phases, one built by analogy with a form of CsAgNpS₃.", "The magnetic order is undecided, since the lowest states are too close to rank with confidence.", "The band gap is indirect, from Γ to the zone-boundary point k = (0.5, 0.5, 0). Both edges of the gap belong to the majority spin. The least direct gap within one spin lies at a point near k = (0.22, 0, 0). r²SCAN puts the filled 5f levels of plutonium too high and the empty ones too low, so the real gap may be much wider than r²SCAN's. Here k is in the reciprocal axes of the conventional cell.", "Spin–orbit coupling changes the gap by at most a third, and on average narrows the direct gaps by under a third of the least one, so the bands are taken not to be inverted by it."]}, "run_times": {"relaxation_and_ground_state": ["The learned potential PET-OMat, first guess at the structure, which DFT may not use (12 atoms): 11 s on 4 vCPUs (AMD EPYC).", "r²SCAN+rVV10 single point, 3 runs (12 atoms, 48 k-points, spin-polarised): from 99 s (light settings) to 2.1 min on 4 vCPUs (Intel Xeon), summing to 5.4 min.", "r²SCAN+rVV10 single point, 11 runs (spin-polarised): from 9 s (12 atoms, 48 k-points, light settings) to 5.3 min (24 atoms, 24 k-points, light settings) on 16 vCPUs, summing to 16 min.", "r²SCAN+rVV10 relaxation (12 atoms, 81 k-points, spin-polarised, 7 steps): 3.3 min on 16 vCPUs (Intel Xeon).", "r²SCAN+rVV10 single point with band energies, 3 runs (12 atoms, spin-polarised): from 47 s (120 k-points, bands at 26 k-points) to 84 s (120 k-points, bands at 101 k-points) on 16 vCPUs (Intel Xeon), summing to 3.1 min.", "r²SCAN+rVV10+SOC single point with band energies, 2 runs (12 atoms, 48 k-points): 3.7 min (bands at 17 k-points) and 12 min (with a search for the band edges over many further k-points) on 16 vCPUs (Intel Xeon).", "Together these used 11 vCPU-hours."]}}